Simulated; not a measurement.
{"formula": "Pd3Ag", "space_group": "Imm2", "property": "a calculation that gave no result", "of": {"calculation": "the spins' linear response", "settings": {"transition": "Curie", "functional": "r2SCAN"}}, "method": {"name": "the spins' linear response, for the crystal as relaxed in r²SCAN", "program": "dft"}, "caution": "The crystal's structure or ground state is in some doubt; see the notes after the results.", "structure": {"cell": {"a": 2.769, "b": 9.205, "c": 4.866}, "sites": [["Pd", "2a", 0, 0, 0], ["Pd", "4d", 0, 0.2526, 0.3223], ["Ag", "2b", 0, 0.5, 0.9967]], "relaxed_in": "r²SCAN", "starting_structure": "a calculated one from the Alexandria database"}, "ground_state": {"method": "r²SCAN", "program": "dft", "energy_above_hull_meV_per_atom": 26, "magnetic_order": "ferromagnetic", "kind_of_order_is_decided_in_this_method": false}, "notes_on_the_results": {"notes": ["The calculation in r²SCAN gave no ordering temperature. In this calculation the moments die, so there is nothing to couple.", "The remaining notes are on the crystal's structure and ground state.", "Another structure of this formula, one built by analogy with a form of Pd₃Au, in space group Pm-3m, lies 16 meV per atom below the crystal.", "The magnetic order is undecided, since the lowest states are too close to rank with confidence. DFT often gives a metal weak moments that the real one lacks, so this one's may not be real."]}, "run_times": {"this_calculation": ["r²SCAN single point (4 atoms, 240 k-points, spin-polarised, light settings): 15 s on 4 vCPUs (Intel Xeon)."]}}